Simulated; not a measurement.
{"stack_from_the_bottom_up": "Cu(111) | about 5 Å of melt-quenched TaN | Cu(111)", "subject": "The electrical resistance and the adhesion of a thin melt-quenched film between two conductors, as at the floor of a via in a chip's wiring.", "series": ["Conductors on both sides of about 5 Å of melt-quenched TaN (what changes is the conductor)", "Films of melt-quenched TaN between two crystals of Cu(111) (what changes is the film's thickness)"], "method": {"structure": "Plane-wave PAW r²SCAN in our DFT code, at 0 K, with a smooth cutoff centred on 510 eV and no spin–orbit coupling. The slab has 172 atoms and 78 Å², with vacuum beyond it and a dipole correction. Its crystals share one plane lattice, at which each bulk was relaxed along the normal. Each lead's outer planes keep that bulk's spacing, and the upper ones move as one block. The rest was relaxed with 10 k-points in the plane and 0.2 eV of Gaussian smearing, without spin.", "search": "The film's atoms were placed at random and heated to 5250 K between frozen leads, at a chosen density, on the learned potential PET-MAD-XS. It was cooled at once or within up to 7 ps (with every mass set to 40 u), and then briefly warmed to 700 K with the leads and its thickness free. Of 45 such quenches, PET-MAD picked the lowest that kept both leads whole and were nowhere much ordered, or else the least ordered. r²SCAN relaxed 3, which can order one further, and its lowest is given. So they're small samples of a very fast quench, chosen against order, and neither the film's lowest form nor a deposited film.", "resistance": "Landauer transmission at zero bias between two semi-infinite perfect crystals, from plane-wave PAW DFT in our DFT code, in r²SCAN, PBEsol and LAK (the meta-GGA of Lebeda, Aschebrock and Kümmel), all on one structure. The junction's potential comes from a slab of 312 atoms, with about 15 Å or more of each crystal, k-points that span 38 Å or more, a Gaussian smearing of 0.1 eV and no search for lower electronic states. Each crystal's potential comes from a bulk run of its own. The plane waves fade out smoothly around 510 eV in r²SCAN, 480 eV in PBEsol and 570 eV in LAK. The conductance per area, G, is averaged over the electrons' energies at 300 K, with the atoms at rest, and is summed over 74 inequivalent k-points in r²SCAN, on a fixed mesh of 12×12. With G₁ and G₂ the perfect crystals' ballistic conductances, the specific resistance is 1/G − (1/G₁ + 1/G₂)/2, a formula that takes the arriving electrons' directions to be randomised. 1 fΩ m² is 10⁻¹⁵ Ω m².", "adhesion": "The stack is parted at the weakest rigid cut that was found, which may run through the film, along one of its faces or just inside a lead. The rigid work of separation leaves each half's atoms as they were. The potentials ranked 84 partings, and r²SCAN their best 3. The relaxed work is the same cut's, and is lowered by any energy that the quenched film frees by rearranging, so that cut or another may relax to much less. The whole film is also parted rigidly from each lead, which strips off any of its light atoms that have bonded to that lead, and can leave one with no neighbour. Each half keeps the stack's plane lattice, and for the relaxed work was shaken and relaxed by r²SCAN, with no search for reconstructions. The energies are single points with 22 k-points and 0.15 eV of smearing, extrapolated to none, each with a search for lower electronic states, which tries other magnetic orders in r²SCAN only. PBEsol and RPBE use r²SCAN's structures, scaled evenly to their own mean volume of the two leads."}, "checks_and_errors": {"resistance": "This method missed its lab check. On sharp joins of 27 pairs of elemental metals, the main method differed from the resistances measured in cold, mostly sputtered multilayers by a factor of 1.8 on average, with 16 too high, and several off by over threefold. A magnet counted by a quarter of the sum of its two spins' resistances. Without the 4 pairs that mix most in those samples the mean factor was 1.6. Where two pairs' measurements differ by over 75%, it ordered them rightly 83% of the time. Through a layer of h-BN it was many orders of magnitude under the one measurement, whose transferred sheet may not have been in clean contact. We found no usable measurement for a conducting liner, a residue or a compound's join. As a second code, SIESTA with TBtrans repeated 88 of our smaller junctions in PBEsol, on the same structures and by the same formula. Of those, 53 had a liner or residue, and 81 were drawn at random. It gave no result on 2 more. It hadn't finished 2 more. Our DFT code's whole resistance differed from SIESTA's by a median 1.9%, and by at most 17%.", "adhesion": "Works of adhesion missed our lab check, on 12 similar pairs, nearly all with Cu. Clean cells at 0 K differed from the measurements, most of which were made hot, by 99% of their size on average (10 too high).", "our_tests_of_these_stacks": "In 12 stacks without a quenched film, longer leads with refined k-points moved the resistance by under 4%, but by 9% through graphene, and in eight denser k-points moved the work by under 1%. The other samples show how much the arrangement matters. No wider repeat or slower quench was tried.", "limits": "Each sample is one small periodic patch, whose atoms are at rest. Semilocal functionals can make an oxide or a nitride conduct too well."}, "layers_in_r²SCAN": {"lower Cu": {"crystal": "fcc", "surface_cells": 14, "principal_strains_in_the_plane_percent": [0.0, 0.0], "strain_along_the_normal_percent": 0.0}, "TaN": {"atoms": {"Ta": 16, "N": 16}, "atoms_per_nm2": 41.3, "range_of_their_heights_A": 4.08}, "upper Cu": {"crystal": "fcc", "surface_cells": 14, "principal_strains_in_the_plane_percent": [0.0, 0.0], "strain_along_the_normal_percent": 0.0, "least_angle_between_its_closest_rows_and_those_of_the_crystal_below_deg": 0, "orientation": "the lower lead's"}}, "resistance": {"by_method": {"r²SCAN": {"specific_resistance_fOhm_m2": 2.07, "conductance_per_fOhm_m2": 0.3372, "perfect_crystal's_ballistic_conductance_per_fOhm_m2": 1.12, "percent_of_channels_reflected": 69.8, "change_in_the_resistance_on_every_other_k_point_percent": 0.0}, "PBEsol": {"specific_resistance_fOhm_m2": 1.98, "conductance_per_fOhm_m2": 0.3477, "perfect_crystal's_ballistic_conductance_per_fOhm_m2": 1.11, "percent_of_channels_reflected": 68.8, "change_in_the_resistance_on_every_other_k_point_percent": 0.1}, "LAK": {"specific_resistance_fOhm_m2": 2.16, "conductance_per_fOhm_m2": 0.327, "perfect_crystal's_ballistic_conductance_per_fOhm_m2": 1.12, "percent_of_channels_reflected": 70.7, "change_in_the_resistance_on_every_other_k_point_percent": 0.0}}, "range_across_methods_as_percent_of_their_mean": 8.9, "what_it_adds_to_a_via_of_10_by_10_nm_in_r²SCAN_ohm": 20.7}, "adhesion": {"the weakest cut": {"rigid_work_of_separation_J_m2": {"r²SCAN": 2.69, "PBEsol": 2.87, "RPBE": 1.98}, "relaxed_work_of_separation_J_m2": {"r²SCAN": 1.68, "PBEsol": 1.95, "RPBE": 1.06}, "where": "The cut parts the whole film cleanly from the upper lead.", "work_functions_of_the_relaxed_faces_in_r²SCAN_eV": {"lower half": 4.56, "upper half": 4.85}}, "lower Cu | TaN": {"rigid_work_of_parting_the_whole_film_from_that_lead_J_m2": {"r²SCAN": 3.32, "PBEsol": 3.51, "RPBE": 2.64}}, "TaN | upper Cu": {"rigid_work_of_parting_the_whole_film_from_that_lead_J_m2": {"r²SCAN": 2.69, "PBEsol": 2.87, "RPBE": 1.98}}}, "other_samples": [{"r²SCAN_energy_over_the_given_form_J_m2": 0.133, "r²SCAN_specific_resistance_fOhm_m2": 2.07, "r²SCAN_rigid_work_of_separation_J_m2": 2.58, "r²SCAN_relaxed_work_of_separation_J_m2": 1.92, "notes": ["The film is disordered, apart from any layering.", "The cut parts the whole film cleanly from the upper lead.", "As the halves relaxed, 2 of the film's 32 atoms moved by over 0.5 Å, and the furthest went 0.8 Å."]}, {"r²SCAN_energy_over_the_given_form_J_m2": 0.182, "r²SCAN_specific_resistance_fOhm_m2": 1.75, "r²SCAN_rigid_work_of_separation_J_m2": 2.56, "r²SCAN_relaxed_work_of_separation_J_m2": 1.82, "notes": ["The film is disordered, apart from any layering.", "The cut parts the whole film cleanly from the upper lead.", "As the halves relaxed, 2 of the film's 32 atoms moved by over 0.5 Å, and the furthest went 0.8 Å."]}], "bonds_and_charges_in_r²SCAN": {"TaN": {"its_atoms": {"Ta": {"atoms": 16, "mean_bader_charge_e": 1.75}, "N": {"atoms": 16, "mean_bader_charge_e": -1.63}}, "their_neighbours": {"N-N": {"shortest_A": 2.46}, "N-Cu": {"shortest_A": 1.93, "within_2.44_A": {"for_each_atom": 0.7, "mean_A": 2.06}}, "N-Ta": {"shortest_A": 1.98, "within_2.59_A": {"for_each_atom": 4.1, "mean_A": 2.13}}, "Ta-N": {"shortest_A": 1.98, "within_2.59_A": {"for_each_atom": 4.1, "mean_A": 2.13}}, "Ta-Cu": {"shortest_A": 2.47, "within_3.32_A": {"for_each_atom": 3.7, "mean_A": 2.94}}, "Ta-Ta": {"shortest_A": 2.79, "within_3.48_A": {"for_each_atom": 6.9, "mean_A": 3.12}}}, "the_leads'_atoms_that_it_touches_beyond_that_range": {"Cu": {"atoms": 28, "mean_bader_charge_e": -0.07}}}, "the leads' deeper relaxed planes": {"lower Cu": {"Cu": {"atoms": 28, "mean_bader_charge_e": 0.0}}, "upper Cu": {"Cu": {"atoms": 28, "mean_bader_charge_e": 0.0}}}, "net_bader_charge_e_per_nm2": {"lower Cu": -2.6, "TaN": 2.5, "upper Cu": 0.1}}, "notes": ["The film is disordered, apart from any layering: in its most ordered slice of 16 heavy atoms, the strongest Bragg peak off the normal has 0.69 of a lattice's amplitude, against 0.60 for random places.", "Of its 16 N atoms, the lower lead bonds to 2 and the upper to 4. So its formula is only what was put in, and its own metal has less N to itself than in bulk TaN.", "As the halves relaxed, 19 of the film's 32 atoms moved by over 0.5 Å, and the furthest went 1.0 Å.", "r²SCAN found moments of up to 0.6 μB in the rigid lower half, counting the slab's far faces.", "RPBE found moments of up to 0.5 μB in the rigid lower half, counting the slab's far faces."], "structure": {"about": "The relaxed slab. Its first 28 atoms and its next 28 are perfect crystal, which the lower and the upper lead continue.", "cell_A": [[8.7588, 0.0, 0.0], [2.1897, 8.8496, 0.0], [0.0, 0.0, 38.0]], "atoms_A": [["Cu", 5.839, 5.057, 8.564], ["Cu", 5.839, 7.585, 8.564], ["Cu", 3.65, 1.264, 8.564], ["Cu", 3.65, 3.793, 8.564], ["Cu", 3.65, 6.321, 8.564], ["Cu", 1.46, 0.0, 8.564], ["Cu", 1.46, 2.528, 8.564], ["Cu", 1.46, 5.057, 8.564], ["Cu", 10.219, 7.585, 8.564], ["Cu", 8.029, 1.264, 8.564], ["Cu", 8.029, 3.793, 8.564], ["Cu", 8.029, 6.321, 8.564], ["Cu", 5.839, 0.0, 8.564], ["Cu", 5.839, 2.528, 8.564], ["Cu", 5.109, 6.321, 6.5], ["Cu", 2.92, 0.0, 6.5], ["Cu", 2.92, 2.528, 6.5], ["Cu", 2.92, 5.057, 6.5], ["Cu", 2.92, 7.585, 6.5], ["Cu", 0.73, 1.264, 6.5], ["Cu", 9.489, 3.793, 6.5], ["Cu", 9.489, 6.321, 6.5], ["Cu", 7.299, 0.0, 6.5], ["Cu", 7.299, 2.528, 6.5], ["Cu", 7.299, 5.057, 6.5], ["Cu", 7.299, 7.585, 6.5], ["Cu", 5.109, 1.264, 6.5], ["Cu", 5.109, 3.793, 6.5], ["Cu", 7.878, 6.695, 28.319], ["Cu", 5.688, 0.374, 28.319], ["Cu", 5.688, 2.902, 28.319], ["Cu", 5.688, 5.431, 28.319], ["Cu", 5.688, 7.959, 28.319], ["Cu", 3.499, 1.638, 28.319], ["Cu", 3.499, 4.166, 28.319], ["Cu", 3.499, 6.695, 28.319], ["Cu", 1.309, 0.374, 28.319], ["Cu", 1.309, 2.902, 28.319], ["Cu", 10.068, 5.431, 28.319], ["Cu", 10.068, 7.959, 28.319], ["Cu", 7.878, 1.638, 28.319], ["Cu", 7.878, 4.166, 28.319], ["Cu", 8.608, 5.431, 30.384], ["Cu", 8.608, 7.959, 30.384], ["Cu", 6.418, 1.638, 30.384], ["Cu", 6.418, 4.166, 30.384], ["Cu", 6.418, 6.695, 30.384], ["Cu", 4.228, 0.374, 30.384], ["Cu", 4.228, 2.902, 30.384], ["Cu", 4.228, 5.431, 30.384], ["Cu", 4.228, 7.959, 30.384], ["Cu", 2.039, 1.638, 30.384], ["Cu", 2.039, 4.166, 30.384], ["Cu", 2.039, 6.695, 30.384], ["Cu", 8.608, 0.374, 30.384], ["Cu", 8.608, 2.902, 30.384], ["Cu", 8.039, 1.219, 14.855], ["Cu", 7.997, 3.764, 14.998], ["Cu", 8.006, 6.343, 15.012], ["Cu", 5.889, 0.055, 14.875], ["Cu", 5.805, 2.618, 14.669], ["Cu", 5.776, 5.15, 14.723], ["Cu", 5.787, 7.614, 14.82], ["Cu", 3.761, 1.199, 15.401], ["Cu", 3.734, 3.833, 14.518], ["Cu", 3.597, 6.301, 14.598], ["Cu", 3.537, 8.799, 14.854], ["Cu", 1.63, 2.486, 14.693], ["Cu", 1.439, 4.98, 14.74], ["Cu", 10.162, 7.517, 14.592], ["Cu", 7.314, 2.522, 12.741], ["Cu", 7.325, 5.045, 12.787], ["Cu", 7.305, 7.581, 12.777], ["Cu", 5.08, 1.26, 12.756], ["Cu", 5.152, 3.819, 12.567], ["Cu", 5.122, 6.349, 12.633], ["Cu", 2.905, 0.03, 12.795], ["Cu", 2.951, 2.508, 12.627], ["Cu", 2.879, 5.057, 12.595], ["Cu", 2.912, 7.61, 12.634], ["Cu", 0.723, 1.259, 12.721], ["Cu", 9.467, 3.752, 12.726], ["Cu", 9.455, 6.291, 12.662], ["Cu", 7.27, 0.02, 12.671], ["Cu", 6.6, 3.797, 10.613], ["Cu", 6.594, 6.317, 10.642], ["Cu", 4.373, -0.003, 10.675], ["Cu", 4.384, 2.522, 10.6], ["Cu", 4.377, 5.072, 10.586], ["Cu", 4.389, 7.604, 10.62], ["Cu", 2.184, 1.25, 10.628], ["Cu", 2.173, 3.78, 10.605], ["Cu", 2.18, 6.339, 10.6], ["Cu", 8.746, 0.018, 10.617], ["Cu", 8.754, 2.523, 10.633], ["Cu", 8.758, 5.047, 10.639], ["Cu", 8.746, 7.592, 10.624], ["Cu", 6.556, 1.281, 10.642], ["Cu", 3.397, 1.648, 21.641], ["Cu", 3.447, 4.213, 22.004], ["Cu", 3.458, 6.781, 21.987], ["Cu", 1.292, 0.447, 22.174], ["Cu", 1.385, 2.901, 22.37], ["Cu", 10.064, 5.429, 22.033], ["Cu", 10.047, 7.985, 21.995], ["Cu", 7.852, 1.571, 22.187], ["Cu", 7.839, 4.02, 22.068], ["Cu", 7.889, 6.583, 22.211], ["Cu", 5.717, 0.379, 21.462], ["Cu", 5.581, 2.694, 22.46], ["Cu", 5.679, 5.282, 22.209], ["Cu", 5.593, 7.974, 21.999], ["Cu", 4.276, 0.432, 23.973], ["Cu", 4.121, 2.94, 24.242], ["Cu", 4.199, 5.465, 24.18], ["Cu", 4.265, 7.957, 24.146], ["Cu", 2.08, 1.606, 24.259], ["Cu", 2.048, 4.228, 24.248], ["Cu", 2.034, 6.721, 24.115], ["Cu", 8.625, 0.359, 24.222], ["Cu", 8.601, 2.881, 24.253], ["Cu", 8.605, 5.397, 24.154], ["Cu", 8.61, 7.972, 24.135], ["Cu", 6.454, 1.573, 24.306], ["Cu", 6.423, 4.155, 24.236], ["Cu", 6.398, 6.704, 24.179], ["Cu", 7.153, 7.973, 26.207], ["Cu", 4.935, 1.635, 26.245], ["Cu", 4.949, 4.172, 26.262], ["Cu", 4.968, 6.692, 26.259], ["Cu", 2.792, 0.35, 26.246], ["Cu", 2.746, 2.903, 26.299], ["Cu", 2.768, 5.449, 26.265], ["Cu", 2.787, 7.944, 26.239], ["Cu", 0.581, 1.624, 26.284], ["Cu", 9.326, 4.175, 26.264], ["Cu", 9.337, 6.691, 26.224], ["Cu", 7.158, 0.343, 26.291], ["Cu", 7.139, 2.902, 26.291], ["Cu", 7.153, 5.438, 26.26], ["Ta", 9.016, 5.23, 17.314], ["Ta", 3.453, 1.804, 18.561], ["N", 5.073, 3.046, 17.914], ["N", 6.343, -0.007, 18.252], ["N", 2.178, 6.034, 17.147], ["Ta", 5.686, 6.494, 19.633], ["N", 4.741, 1.596, 20.146], ["N", 2.572, 2.206, 16.652], ["Ta", 4.17, 7.324, 16.976], ["N", 7.262, 6.205, 18.222], ["Ta", 6.144, 4.716, 17.196], ["Ta", 7.736, 1.017, 19.48], ["N", 7.783, 3.455, 17.126], ["Ta", 5.707, 3.317, 19.945], ["Ta", 0.567, 2.085, 17.07], ["N", 9.475, 5.309, 19.412], ["N", 7.041, 7.484, 20.729], ["Ta", 2.817, 5.816, 19.373], ["Ta", 3.083, 4.201, 16.966], ["N", 4.465, 5.626, 17.966], ["N", 1.057, 1.607, 18.987], ["N", 10.636, 7.851, 19.312], ["Ta", 10.237, 8.017, 17.152], ["N", 4.664, 5.003, 20.483], ["Ta", 6.4, 1.735, 17.052], ["N", 5.39, 8.434, 18.339], ["Ta", 7.017, 7.95, 17.125], ["Ta", 8.655, 7.174, 19.578], ["Ta", 3.749, 8.55, 19.702], ["Ta", 0.981, 3.422, 19.988], ["N", 2.759, 3.695, 19.011], ["N", 7.677, 2.995, 20.165]]}, "run_times": ["r²SCAN relaxation of a bulk crystal, in our DFT code (1 atoms): 4 s on 8 vCPUs (AMD EPYC).", "r²SCAN relaxation of the bulk crystals on their common plane lattice, in our DFT code (1 atoms): 8 s on 8 vCPUs (AMD EPYC).", "melting and quenching of the film with the learned potentials PET-MAD-XS and PET-MAD (172 atoms): 1,546 s on 16 vCPUs (AMD EPYC).", "r²SCAN relaxation of the stack, in our DFT code, 3 runs (172 atoms): 60 to 97 s each on one H200.", "r²SCAN single point, in our DFT code, 29 runs (56 to 172 atoms): 29 to 197 s each on one H200.", "search for the weakest rigid cut with the learned potentials PET-MAD-XS and PET-MAD, 3 runs (172 atoms): 132 to 170 s each on 16 vCPUs (AMD EPYC).", "r²SCAN relaxation of one of the parted halves, in our DFT code, 6 runs (70 to 102 atoms): 10 to 35 s each on one H200.", "PBEsol relaxation of a bulk crystal, in our DFT code (1 atoms): 6 s on 8 vCPUs (AMD EPYC).", "PBEsol single point, in our DFT code, 7 runs (70 to 172 atoms): 18 to 62 s each on one H200.", "RPBE relaxation of a bulk crystal, in our DFT code (1 atoms): 6 s on 8 vCPUs (AMD EPYC).", "RPBE single point, in our DFT code, 7 runs (70 to 172 atoms): 20 to 67 s each on one H200.", "r²SCAN transmission in our DFT code, 3 runs (312 atoms): 158 to 174 s each on one H200.", "PBEsol transmission in our DFT code (312 atoms): 159 s on one H200.", "LAK transmission in our DFT code (312 atoms): 195 s on one H200."]}